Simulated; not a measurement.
{"material": "amorphous Si₅₆Ge₂₃Na₂₁ oxide", "nominal_atomic_percent": {"Ge": 8.57, "Na": 7.82, "O": 62.76, "Si": 20.86}, "how_its_cells_were_made": "The learned potential PET-MAD-S 1.6 cooled 6 melts of about 101 atoms (starting temperature 4100 to 4400 K) at 89 to 96 K/ps, with its pressure corrected to DFT's, to 45% of their starting temperature, and then to 300 K in a few ps. VASP, in r²SCAN+rVV10 without spin, then relaxed each glass's atoms and volume at 0 K. Springs kept the hot anions from pairing. So fast a quench leaves more disorder than a real glass has, and the composition may really crystallise or unmix.", "cell": "Number 1 of 6. One cell's values scatter about the glass's.", "atoms_in_the_cell": {"Ge": 9, "Na": 8, "O": 64, "Si": 21}, "structure": {"method": "A learned potential's quench, last relaxed in r²SCAN+rVV10 by our DFT code.", "cubic_cell_side_angstrom": 11.693, "positions_angstrom": {"Ge": [[7.28, 1.79, 7.87], [1.04, 11.39, 5.69], [10.01, 0.05, 3.65], [7.87, 4.19, 0.27], [8.02, 9.45, 2.32], [5.69, 10.38, 4.49], [4.28, 2.37, 8.92], [7.27, 1.34, 4.92], [11.12, 9.74, 9.13]], "Na": [[0.05, 4.03, 2.38], [1.56, 5.62, 5.87], [7.56, 4.45, 3.52], [3.08, 5.31, 2.85], [10.62, 10.37, 0.84], [5.27, 5.47, 9.91], [2.49, 5.8, 8.75], [4.14, 3.92, 0.38]], "O": [[9.61, 6.92, 7.13], [5.7, 1.44, 8.45], [10.49, 4.05, 8.68], [7.05, 6.95, 6.67], [5.96, 8.93, 5.41], [10.53, 7.12, 4.64], [8.68, 8.76, 5.57], [8.73, 0.22, 0.4], [2.27, 0.77, 5.09], [7.25, 9.43, 7.68], [5.11, 1.75, 1.43], [3.73, 11.46, 0.33], [10.33, 1.09, 2.27], [1.09, 0.16, 0.33], [6.82, 2.17, 3.46], [10.64, 6.24, 2.27], [11.22, 4.75, 6.16], [10.79, 8.17, 9.8], [0.6, 0.46, 7.21], [8.22, 2.66, 9.04], [9.51, 10.25, 2.81], [5.07, 4.08, 2.75], [9.77, 10.08, 8.11], [4.16, 4.02, 8.6], [10.05, 2.73, 6.41], [0.57, 8.23, 3.0], [11.05, 11.01, 10.36], [7.21, 2.48, 6.25], [4.07, 10.75, 3.99], [4.25, 1.95, 10.67], [0.16, 8.6, 0.45], [8.21, 5.4, 1.53], [3.18, 5.83, 10.81], [7.64, 9.66, 0.63], [1.84, 9.87, 5.97], [8.06, 5.18, 8.36], [4.31, 1.76, 3.91], [0.5, 6.23, 11.11], [2.45, 0.52, 2.51], [10.74, 1.7, 11.49], [6.31, 4.17, 11.39], [1.0, 9.61, 8.44], [1.89, 4.53, 1.06], [3.01, 1.4, 8.14], [0.94, 3.01, 7.58], [11.46, 11.32, 4.48], [2.16, 9.79, 1.59], [8.09, 0.27, 7.67], [6.22, 0.04, 5.43], [1.86, 7.37, 7.15], [9.66, 7.19, 0.14], [8.83, 0.61, 4.75], [6.63, 10.19, 3.03], [0.87, 1.41, 9.63], [2.23, 7.14, 1.21], [6.19, 0.13, 11.37], [9.91, 3.75, 3.81], [8.57, 4.94, 5.74], [7.94, 10.56, 9.94], [8.4, 7.76, 2.48], [11.31, 8.79, 6.45], [1.04, 5.72, 3.8], [8.59, 2.77, 1.07], [9.08, 4.53, 10.74]], "Si": [[1.98, 5.83, 0.15], [11.62, 6.79, 3.49], [1.42, 1.53, 8.12], [8.31, 5.96, 6.98], [3.3, 0.51, 3.88], [5.29, 2.53, 2.86], [11.15, 7.45, 11.2], [0.13, 0.68, 10.83], [9.91, 4.03, 5.33], [9.55, 1.53, 0.89], [1.17, 8.77, 7.01], [9.23, 6.65, 1.6], [8.24, 10.53, 8.36], [4.84, 0.92, 0.07], [8.96, 4.1, 9.2], [1.34, 8.41, 1.59], [7.24, 8.54, 6.33], [11.15, 3.57, 7.3], [7.57, 11.01, 11.42], [10.07, 7.94, 5.93], [2.37, 11.32, 1.17]]}}, "density": {"method": "The volume that VASP's r²SCAN+rVV10 gave after the learned potential's quench.", "known_error": "It was 4% from the measured density (root mean square) in 45 oxide glasses and dense films.", "g_per_cm3": 2.55}, "thermal_conductivity": {"method": "Calculated by the harmonic theory of Allen and Feldman, in r²SCAN+rVV10 without spin, by our plane-wave PAW DFT code. That relaxed the cell's atoms again at its volume, to 0.003 eV/Å, and found its force constants by perturbation theory, at 500 eV and Γ. They were interpolated to 4×4×4 wavevectors, with the long-ranged forces of the Born charges. A mode's diffusivity sums its couplings to the others by the heat flux, and we gave that sum's delta function a Gaussian's standard deviation of 1.3 meV, which is four spacings of the lower half of the modes. The modes have Bose–Einstein statistics, and the structure is frozen at every temperature. Anharmonicity, the long free paths of sound waves, any electrons' heat and a film's interfaces are left out.", "known_error": "It usually reads low, and it failed its check on films. For about 55 bulk oxide glasses at room temperature, it gave a median 0.8 of the measured value, and 0.65 to 1.1 for eight in ten. About a quarter of those were measured as diffusivities, which we multiplied by our own heat capacities. For 19 oxide and nitride films the median was 0.8 too, but that range was 0.5 to 1.6, and it predicted the changes between one laboratory's films no better than assuming none. In–Zn and In–Ga–Zn oxides read 0.45 to 0.75, and no oxide of Hf or Zr could be checked. Other temperatures are nearly unchecked, and the cold values can be much lower still, as Si₃N₄'s was at 100 K.", "at_300_k_w_per_m_k": 0.653, "along_x_y_and_z_at_300_k_w_per_m_k": [0.656, 0.594, 0.709], "by_temperature_w_per_m_k": {"100 K": 0.396, "150 K": 0.507, "200 K": 0.574, "250 K": 0.62, "300 K": 0.653, "400 K": 0.699, "500 K": 0.728, "600 K": 0.747}}, "dielectric_response": {"method": "Perturbation theory in r²SCAN+rVV10 by our DFT code, on a shifted 2×2×2 mesh, with the ions' part from the harmonic modes at Γ. One soft mode can dominate that part in a cell.", "known_error": "These weren't themselves checked against measurements. In 356 oxide cells both constants were a median 2% above those of a method in VASP, whose static constant erred by about 25% against measured oxides. That one was 1.6 to 1.8 times too high for five of nine films with much La or Zr, and only 0.4 to 0.6 of the four highest measured constants, those of Nb₂O₅, SrTa₂O₆, LaLuO₃ and a bismuth borate.", "electronic_dielectric_constant": 2.22, "static_dielectric_constant": 4.55, "mean_born_charges_e": {"Ge": 3.19, "Na": 1.06, "O": -1.59, "Si": 3.09}}, "run_times": ["r²SCAN+rVV10 relaxation, perturbation theory with a field and Allen–Feldman sums in our DFT code (102 atoms): 679 s on 16 vCPUs (AMD EPYC)."]}